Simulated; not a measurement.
{"formula": "CsRbSn2Cl6", "space_group": "C2/c", "property": "electric field gradients and quadrupole couplings", "method": {"name": "r²SCAN+rVV10", "program": "dft", "known_error": "In our tests on 74 crystals, 83 quadrupole couplings of various elements lay typically 10% from the measured ones, and within 25% four times in five, though small ones can be far off."}, "notes": ["The gradients are for atoms at rest. Vzz is the tensor's principal value of largest size. A coupling is the size of eQVzz/h, for the isotope's tabulated quadrupole moment Q (Stone, IAEA, INDC(NDS)-0833, 2021). A site's number counts its element's sites in the structure's order.", "Spin–orbit coupling is left out, which can move the gradients at and beside Sn. In our tests it moved some heavy elements' by next to nothing, and Bi's in Bi₂Se₃ by over half.", "The remaining notes are on the crystal's structure and ground state.", "The gap of a halide in r²SCAN+rVV10 is typically 25 to 35% too narrow, by our tests."], "caution": "Some of these results are doubtful; see the notes after them.", "structure": {"cell": {"a": 11.392, "b": 14.927, "c": 10.327, "beta": 120.71}, "sites": [["Cs", "4e", 0, 0.083, 0.25], ["Rb", "4e", 0, 0.7306, 0.25], ["Sn", "8f", 0.1419, 0.3972, 0.1964], ["Cl", "8f", 0.1055, 0.0955, 0.6293], ["Cl", "8f", 0.1608, 0.4582, 0.981], ["Cl", "8f", 0.1646, 0.2366, 0.133]], "relaxed_in": "r²SCAN+rVV10", "starting_structure": "a calculated one from the Alexandria database"}, "values": {"sites": {"Cs": {"Vzz_1e21_V_per_m2": 6.62, "asymmetry": 0.93, "isotope": "133Cs", "quadrupole_coupling_size_MHz": 0.549, "highest_NQR_line_MHz": 0.107}, "Rb": {"Vzz_1e21_V_per_m2": -1.85, "asymmetry": 0.18, "isotope": "87Rb", "quadrupole_coupling_size_MHz": 5.97, "highest_NQR_line_MHz": 3.0}, "Sn": {"Vzz_1e21_V_per_m2": -16.7, "asymmetry": 0.09}, "Cl1": {"Vzz_1e21_V_per_m2": 11.2, "asymmetry": 0.08, "Vzz_axis": "towards a neighbouring Sn", "isotope": "35Cl", "quadrupole_coupling_size_MHz": 22.1, "highest_NQR_line_MHz": 11.1}, "Cl2": {"Vzz_1e21_V_per_m2": 11.6, "asymmetry": 0.26, "Vzz_axis": "towards a neighbouring Sn", "isotope": "35Cl", "quadrupole_coupling_size_MHz": 22.8, "highest_NQR_line_MHz": 11.5}, "Cl3": {"Vzz_1e21_V_per_m2": 10.2, "asymmetry": 0.14, "Vzz_axis": "towards a neighbouring Sn", "isotope": "35Cl", "quadrupole_coupling_size_MHz": 20.1, "highest_NQR_line_MHz": 10.1}}}, "ground_state": {"method": "r²SCAN+rVV10", "program": "dft", "energy_above_hull_meV_per_atom": 63, "magnetic_order": "none"}, "notes_on_the_results": {"notes": ["By Löwdin's projections, Cl1's p orbital along the axis of Vzz holds 1.66 electrons, and the two across it 1.89 each on average; Cl2's p orbital along the axis of Vzz holds 1.67 electrons, and the two across it 1.91 each on average; Cl3's p orbital along the axis of Vzz holds 1.69 electrons, and the two across it 1.92 each on average. These counts move charge from anions to cations, so they compare only between sites with like neighbours, and to about 0.03 electron. In our tests such counts followed large changes of a gradient, but not always those of about 10%.", "Where the asymmetry is near 1, Vzz's sign and axis say little."]}, "run_times": {"this_property": ["r²SCAN+rVV10 single point with electric field gradients (20 atoms, 60 k-points): 17 s on 16 vCPUs (Intel Xeon).", "r²SCAN+rVV10 single point (20 atoms, 60 k-points): 18 s on 16 vCPUs (AMD EPYC).", "Together these used 9.3 vCPU-minutes."]}}